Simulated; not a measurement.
{"material": "amorphous As₃₉Ge₂₄Se₃₇", "family": "selector and phase-change alloys", "design": {"base": "Ge", "second": "Se", "second_percent": 37, "third": "As", "third_percent": 39, "fourth": null, "fourth_percent": 0}, "nominal_atomic_percent": {"As": 39.0, "Ge": 24.0, "Se": 37.0}, "method": "One cell of this glass, which learned potentials quenched from the melt and DFT then relaxed. One cell's values scatter about the glass's. The melts were cooled under a load, which was chosen to bring six trial glasses near their measured densities. So fast a quench leaves more disorder than a real glass has, and the composition may really crystallise or unmix. VASP then calculated the cells in r²SCAN+rVV10 at one k-point, without spin. A cell counts as relaxed if no force is over 0.15 eV/Å. A learned potential proposes how the ions follow a strain or a field, and directions in which it slides are pinned. That can leave one cell's modulus a fifth too high. The moduli are Voigt's averages, an upper bound. Neighbours are counted within 0.4 Å of the sum of their covalent radii but not across four-membered rings, and their means are over the atoms. The mean bond length averages each kind of bond's median. The formation energy is from the elements' crystals and molecules, whose runs had their own cutoff and k-meshes, with no correction. The electrons' responses are plain r²SCAN's. The spectrum is of independent electrons on a finer mesh, with the empty bands raised by HSE06's shift. Tauc's line is fitted where α is 100,000 to 400,000 per cm. The index is at 1550 nm, from that spectrum alone. The index leaves out the defects' absorption, below the Tauc gap or under 0.25 eV in r²SCAN. A nearly gapless cell's index can be a fifth from the others'.", "check_against_measurements": {"summary": "Against measurements on chalcogenide films and glasses, this method's mean error, and its root-mean-square error in a change, were: density 3% low and 4% (32 cases, and 1 with no value); Young's modulus 14% low and 20% (32 cases); index 7% high and 11% (18 cases); dielectric constant κ 4% high and 24% (8 cases, and 2 with no value); Tauc gap 22% low and 29% (27 cases). Over amorphous materials of all sorts, they were 1% high and 2% for 50 bond lengths, and 1% high and 13% for 53 coordination numbers. Between like materials the Tauc gap did no better than predicting no change. There were too few cases to judge dielectric constant κ. No formation energy or thermal conductivity was compared.", "properties": {"density": {"bar": "met", "least_change_taken_as_resolved": "10%"}, "Young's modulus": {"bar": "missed, with an error in a change of 20%, against a bar of 13% and 44% for predicting no change", "least_change_taken_as_resolved": "22%"}, "refractive index": {"bar": "missed, with an error in a change of 11%, against a bar of 3.5% and 22% for predicting no change", "least_change_taken_as_resolved": "13%"}, "mean bond length": {"bar": "missed, with an error in a change of 2.7% among films, against a bar of 2% and 22% for predicting no change", "least_change_taken_as_resolved": "4%"}, "mean coordination number": {"bar": "missed, with an error in a change of 13% (15% among films), against a bar of 10% and 69% for predicting no change", "least_change_taken_as_resolved": "17%"}}, "failed": {"Tauc gap, between like materials": "an error in a change of 29%, against a bar of 9% and 24% for predicting no change"}}, "atoms_in_the_cell": {"As": 38, "Ge": 24, "Se": 36}, "density_g_per_cm3": 4.559, "youngs_modulus_gpa": 20.674, "mean_coordination": 2.878, "mean_bond_length_angstrom": 2.445, "formation_energy_ev_per_atom": -0.03, "static_dielectric_constant": 11.989, "refractive_index": 3.243, "tauc_gap_ev": 1.081, "bulk_modulus_gpa": 17.001, "shear_modulus_gpa": 7.968, "electronic_dielectric_constant": 9.256, "hse06_gap_between_levels_at_gamma_ev": 0.91, "failures": [], "structure_from_the_learned_potential": {"cubic_cell_side_angstrom": 13.903, "positions_angstrom": {"As": [[9.727, 4.692, 6.006], [2.816, 2.324, 3.002], [6.488, 12.804, 0.194], [7.88, 12.045, 3.482], [1.2, 4.185, 2.605], [4.806, 3.732, 2.6], [4.612, 10.543, 12.007], [3.525, 8.184, 5.994], [13.0, 12.238, 3.375], [5.842, 0.835, 4.413], [2.792, 2.991, 11.42], [2.147, 12.536, 2.323], [3.201, 0.658, 1.266], [10.517, 11.759, 9.808], [4.981, 13.76, 6.528], [4.063, 3.606, 9.37], [11.563, 2.563, 0.953], [4.762, 11.584, 5.329], [8.17, 1.591, 1.918], [3.213, 5.66, 2.645], [2.852, 6.944, 13.101], [9.945, 8.727, 13.794], [6.898, 6.972, 7.292], [5.476, 12.563, 3.209], [10.389, 2.04, 3.029], [5.922, 8.379, 5.41], [12.006, 5.948, 3.243], [11.445, 4.068, 11.777], [7.451, 9.04, 0.293], [10.864, 9.381, 8.928], [7.189, 0.385, 10.367], [2.879, 5.801, 9.087], [10.969, 4.374, 9.357], [8.645, 13.106, 1.366], [2.409, 11.635, 4.623], [9.238, 7.112, 6.494], [0.476, 0.463, 3.703], [6.069, 4.169, 10.704]], "Ge": [[6.276, 5.239, 5.716], [5.136, 2.744, 12.526], [2.829, 9.314, 3.894], [6.994, 10.897, 12.586], [10.167, 6.262, 0.332], [13.798, 7.063, 4.53], [13.311, 5.679, 11.216], [1.908, 13.47, 8.268], [13.431, 1.057, 1.506], [11.024, 8.237, 3.607], [1.956, 5.416, 11.338], [12.223, 4.943, 1.016], [1.316, 1.413, 10.014], [4.644, 8.069, 11.797], [4.888, 11.567, 9.735], [8.333, 10.715, 10.414], [3.057, 5.969, 5.076], [3.308, 11.019, 0.666], [12.346, 2.378, 9.01], [12.291, 0.072, 6.381], [12.515, 9.412, 10.759], [1.216, 8.646, 12.444], [6.802, 0.894, 12.712], [10.033, 4.453, 3.614]], "Se": [[7.726, 3.388, 5.705], [7.548, 2.609, 9.596], [10.727, 1.116, 7.781], [1.06, 8.069, 2.761], [12.803, 7.694, 12.584], [6.765, 7.297, 12.668], [4.41, 7.594, 9.474], [8.548, 2.248, 13.523], [4.978, 4.422, 0.274], [8.604, 5.401, 1.929], [6.861, 11.007, 8.514], [6.056, 6.578, 3.762], [8.888, 8.411, 4.494], [2.8, 0.823, 6.431], [13.027, 1.16, 10.964], [8.067, 0.03, 4.982], [4.212, 4.17, 6.11], [0.913, 9.329, 10.162], [12.08, 13.001, 1.294], [13.711, 12.484, 7.595], [12.577, 6.137, 8.984], [9.587, 5.54, 12.066], [13.131, 1.917, 5.166], [0.582, 4.862, 0.324], [4.804, 0.023, 10.256], [1.268, 0.915, 13.767], [11.135, 12.498, 4.961], [0.998, 10.403, 0.055], [0.656, 2.918, 8.259], [11.748, 11.384, 11.847], [11.025, 9.758, 1.786], [4.383, 9.3, 2.084], [0.873, 5.584, 6.02], [3.037, 11.313, 8.275], [9.086, 8.437, 10.239], [12.455, 8.777, 5.44]]}}, "structure_relaxed_by_dft": {"cubic_cell_side_angstrom": 13.938, "positions_angstrom": {"As": [[9.786, 4.842, 5.985], [2.831, 2.336, 3.058], [6.434, 12.872, 0.166], [7.717, 12.32, 3.453], [1.181, 4.169, 2.69], [4.866, 3.687, 2.685], [4.672, 10.504, 11.878], [3.545, 8.261, 5.988], [12.922, 12.261, 3.413], [5.937, 1.082, 4.864], [2.685, 3.022, 11.668], [1.993, 12.553, 2.272], [3.118, 0.644, 1.31], [10.586, 11.793, 9.883], [4.97, 13.591, 6.671], [3.954, 3.443, 9.526], [11.567, 2.624, 1.005], [4.756, 11.716, 5.053], [8.074, 1.721, 1.842], [3.241, 5.612, 2.748], [2.987, 7.053, 13.121], [9.977, 8.731, 13.712], [6.925, 7.206, 7.252], [5.414, 13.208, 3.227], [10.298, 2.103, 3.045], [5.91, 8.46, 5.294], [11.993, 6.0, 3.311], [11.645, 4.032, 11.832], [7.475, 8.959, 0.219], [11.004, 9.455, 8.91], [7.144, 0.348, 10.494], [2.837, 5.672, 9.158], [11.125, 4.236, 9.407], [8.601, 13.282, 1.315], [2.35, 11.693, 4.549], [9.262, 7.298, 6.425], [0.392, 0.432, 3.813], [6.042, 4.14, 10.679]], "Ge": [[6.288, 5.311, 5.849], [5.034, 2.926, 12.619], [2.841, 9.373, 3.848], [7.009, 10.918, 12.609], [10.224, 6.273, 0.264], [13.845, 7.095, 4.563], [13.503, 5.637, 11.216], [1.746, 13.236, 8.237], [13.385, 1.074, 1.614], [11.051, 8.302, 3.526], [2.103, 5.435, 11.482], [12.241, 5.005, 1.071], [1.343, 0.942, 10.311], [4.751, 8.047, 11.682], [4.912, 11.533, 9.624], [8.396, 10.706, 10.485], [3.079, 5.993, 5.165], [3.35, 11.173, 0.587], [12.43, 2.157, 9.152], [12.161, 13.936, 6.364], [12.663, 9.425, 10.722], [1.31, 8.714, 12.429], [6.67, 1.012, 12.773], [9.972, 4.527, 3.587]], "Se": [[7.803, 3.521, 6.075], [7.493, 2.53, 9.608], [10.697, 1.029, 7.882], [1.112, 8.007, 2.76], [12.941, 7.685, 12.517], [6.935, 7.304, 12.458], [4.389, 7.466, 9.378], [8.542, 2.309, 13.487], [5.242, 4.539, 0.42], [8.6, 5.561, 1.897], [6.986, 11.054, 8.547], [6.058, 6.507, 3.783], [8.893, 8.519, 4.386], [2.847, 0.72, 6.55], [12.89, 0.902, 11.102], [8.21, 0.191, 5.005], [4.235, 4.237, 6.306], [1.02, 9.313, 10.107], [12.019, 13.076, 1.312], [13.693, 12.272, 7.086], [12.725, 6.007, 8.973], [9.751, 5.494, 12.025], [12.943, 1.891, 5.176], [0.595, 4.957, 0.44], [4.765, 13.863, 10.289], [1.163, 1.04, 13.885], [10.962, 12.526, 4.867], [1.011, 10.444, 13.936], [0.702, 2.49, 8.408], [11.919, 11.354, 11.875], [11.09, 9.771, 1.673], [4.402, 9.436, 2.046], [0.882, 5.684, 6.125], [3.173, 11.153, 8.065], [9.219, 8.451, 10.207], [12.489, 8.86, 5.366]]}}, "run_times": ["melt and quench on a learned NEP in LAMMPS, and an anneal on PET-MAD-S 1.6, 6 runs (97 to 102 atoms): 843 to 1,295 s each on 4 vCPUs (AMD EPYC, Intel Xeon).", "r²SCAN+rVV10 relaxation in VASP, 6 runs (97 to 102 atoms): 430 to 1,027 s each on 16 vCPUs (AMD EPYC, Intel Xeon).", "r²SCAN response to a field in VASP, 3 runs (97 to 98 atoms): 1,276 to 2,169 s each on 16 vCPUs (AMD EPYC, Intel Xeon).", "r²SCAN+rVV10 force constants in VASP, 3 runs (97 to 98 atoms): 602 to 749 s each on 16 vCPUs (AMD EPYC).", "r²SCAN+rVV10 elastic constants in VASP, 6 runs (97 to 102 atoms): 624 to 915 s each on 16 vCPUs (AMD EPYC, Intel Xeon).", "HSE06 levels in VASP, 4 runs (97 to 102 atoms): 124 to 239 s each on 16 vCPUs (AMD EPYC).", "r²SCAN optical spectrum in VASP, 4 runs (97 to 102 atoms): 379 to 836 s each on 16 vCPUs (AMD EPYC).", "r²SCAN response to a field in VASP, with no result: 61 s on 16 vCPUs (Intel Xeon)."]}